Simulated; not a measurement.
{"formula": "Cr3RhN", "space_group": "Pm-3m", "property": "optical response and colour of a metal", "method": {"name": "r²SCAN", "program": "dft", "known_error": "In our tests on 21 metals, its reflectance near 633 nm missed the measured one by 4 percentage points in the median, but by 19 to 28 in copper, TiN and AuAl₂, and in an earlier test by 38 in VN."}, "notes": ["The spectrum is that of independent particles, without local fields or spin–orbit coupling. The free electrons' damping isn't calculated, but taken as 0.1 eV. The transitions between bands are smeared by 0.1 eV, and their lifetimes, which would smooth peaks and dips, are left out.", "A reflectance is a flat surface's at normal incidence, and the colour is that of its mirror reflection in daylight. They and ε are means over polarisations. The film is free-standing and has that mean ε, and the sunlight is AM1.5G. The sphere is far smaller than the wavelength, and a value for a range is a mean over photon energy.", "These are the figures of the magnetic order that is given, and can change much with that order. The plasma energy and colour can be far off if the moments are false. Its magnetic order, with its orbitals, has less symmetry than the structure, and so adds to any difference between polarisations. Domains, or warmth, would average that part out.", "The lowest plasmon is taken as the first energy at which ε₁ rises through zero with an ε₂ under 2, or under 5 if that zero is sharp. The strongest peak of energy loss can lie far higher. Over 8 eV ε₁ often grazes zero, so the plasmon can be many eV wide, and another zero could have counted. Its energy hasn't been tested against measurement.", "The remaining notes are on the crystal's structure and ground state.", "A non-collinear magnetic order, of which none was calculated, may be lower.", "r²SCAN can give a metal moments that are too large, or that the real one lacks, and can choose the wrong order.", "r²SCAN puts the magnetic metals Cr, Fe and Co too low in energy beside many of their compounds, so this crystal's energy above the hull may be too high."], "caution": "The crystal's structure or ground state is in some doubt; see the notes after the results.", "values": {"unscreened_plasma_energy_of_free_electrons_eV": 3.24, "lowest_plasmon_eV": 11.32, "interband_onset_eV": null, "reflectance_percent": {"450 nm": 54, "550 nm": 57, "633 nm": 59, "650 nm": 59}, "permittivity_at_633_nm": {"ε1": -2.6, "ε2": 24}, "interband_ε2": {"0.5 eV": 77, "0.75 eV": 33, "1 eV": 32, "1.25 eV": 29, "1.5 eV": 31, "2 eV": 23, "3 eV": 13, "5 eV": 8.1}, "plasmonic_quality_−ε1/ε2_at_633_nm": 0.11, "colour_CIELAB": {"L*": 80, "a*": 1, "b*": 4, "C*": 4}, "sunlight_absorbed_by_an_opaque_piece_percent": 41, "daylight_through_a_10_nm_film_percent": 22, "width_of_hyperbolic_range_eV": null, "absorption_of_a_small_sphere_in_water_um2_per_um3": {"400 to 700 nm": 15, "700 to 1350 nm": 4.6}, "mean_interband_ε2_from_800_to_2500_nm": 36}, "structure": {"cell": {"a": 3.927}, "sites": [["Cr", "3c", 0, 0.5, 0.5], ["Rh", "1a", 0, 0, 0], ["N", "1b", 0.5, 0.5, 0.5]], "relaxed_in": "r²SCAN", "starting_structure": "a calculated one from the Materials Project"}, "ground_state": {"method": "r²SCAN", "program": "dft", "energy_above_hull_meV_per_atom": 69, "magnetic_order": "antiferromagnetic"}, "notes_on_the_results": {"notes": ["The mean ε₁ first rises through zero at 1.05 eV, but with an ε₂ of 32 that is too damped to count as a plasmon. The lowest zero that is sharp, or has little loss, is the plasmon at 11.32 eV.", "The mean ε₂ of the transitions between bands is already over 1 at 0.3 eV, the lowest energy that is looked at, so no onset is given. A clear window, in which it stays under 1 just above the plasmon, is looked for only where the plasmon lies under 5 eV.", "The absorption of a small sphere of it in water has no strong, clear peak between 0.5 and 5 eV, but rises to 67 μm² per μm³ by 5 eV. The sphere's plasmon needs ε₁ near −3.5 and a small ε₂.", "From 2.91 eV to 3.62 eV, ε₁ is negative for one polarisation and positive for another, and that is the widest of several such stretches. But to count as hyperbolic it has to be larger in size than ε₂ in both, and no such range is 0.05 eV wide. Within that stretch it comes nearest at 3.21 eV, where ε is −2.8 + 13i at 35° from a and 2.7 + 12i at 55° from a.", "The order of its spins splits polarisations that the structure makes alike, so its contrast between polarisations and any hyperbolic range may owe something to that order, and aren't given as values.", "The remaining notes are on the crystal's structure and ground state.", "In its magnetic order, a distortion strains the crystal by up to 2.6%, which is averaged out in the structure that is given."]}, "run_times": {"this_property": ["r²SCAN single point with independent-particle optics (10 atoms, 9×9×9 k-mesh, 80 empty bands, spin-polarised): 10 min on 16 vCPUs (AMD EPYC)."]}}